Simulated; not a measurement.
{"formula": "NbTe2", "space_group": "P-3m1", "property": "electron–phonon coupling and superconductivity", "method": {"name": "An attempt at harmonic phonons and their coupling to the electrons by linear response in r²SCAN, without spin–orbit coupling", "program": "dft", "known_error": "In our tests, several metals that have been made had an imaginary phonon in PBEsol, and of the 48 that didn't, three had one in r²SCAN."}, "notes": ["The run wasn't on the structure given, but on the one to which it relaxes again in r²SCAN without dispersion forces or moments.", "The remaining notes are on the crystal's structure and ground state.", "A real form can lie above another if it is made at high pressure or temperature. DFT can also misrank two forms, as r²SCAN puts rutile above anatase, and hcp Co above bcc."], "caution": "The crystal's structure or ground state is in some doubt; see the notes after the results.", "values": {"electron_phonon_coupling_lambda": null, "superconducting_temperature_K": null}, "structure": {"cell": {"a": 3.696, "c": 6.895}, "sites": [["Nb", "1a", 0, 0, 0], ["Te", "2d", "1/3", "2/3", 0.263]], "relaxed_in": "r²SCAN+rVV10", "starting_structure": "a calculated one from the Materials Project"}, "ground_state": {"method": "r²SCAN+rVV10", "program": "dft", "energy_above_hull_meV_per_atom": 33, "magnetic_order": "antiferromagnetic", "kind_of_order_is_decided_in_this_method": false}, "notes_on_the_results": {"notes": ["No value is given. The ground state has moments, which a run in PBEsol didn't keep, and this calculation is of the crystal without them.", "In r²SCAN it has an imaginary harmonic phonon, of 3.5i meV at q = (0.33, 0, 0) in the reciprocal axes of the cell that is given. The crystal may distort, or be held by its atoms' own motion, or the functional may be wrong. A mode this small can also come from too few k-points. In that phonon, Nb has 69% of the atoms' mean square displacement and Te 31%. That displacement is 75% in the plane of a and b and 25% along c. Of the mean square motion between Nb and its nearest neighbours (Te), 7% is along the bonds and the rest across them.", "The remaining notes are on the crystal's structure and ground state.", "The crystal lies 33 meV per atom above another structure of this formula, a measured one (COD 2310357) in space group C2/m.", "The magnetic order is undecided, since the lowest states are too close to rank with confidence. Only some starts reach its moments, and DFT often gives such a metal moments that the real one lacks, so this one's may not be real."]}, "run_times": {"this_property": ["r²SCAN single point (3 atoms, 144 k-points): 5 s on 4 vCPUs (Intel Xeon).", "r²SCAN relaxation (3 atoms, 576 k-points, 6 steps): 16 s on 4 vCPUs (Intel Xeon).", "r²SCAN relaxation (3 atoms, 3,087 k-points, 5 steps): 7 s on 16 vCPUs (AMD EPYC).", "r²SCAN DFPT electron–phonon coupling with its ground state, Boltzmann resistivity and Eliashberg equations, stopped early after an imaginary phonon (3 atoms, 486 k-points, 18-point q-mesh): 28 s on 16 vCPUs (AMD EPYC).", "Together these used 11 vCPU-minutes."]}}